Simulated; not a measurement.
{"formula": "TiTaO4", "space_group": "Cmm2", "property": "band gap and magnetic moments under pressure", "method": {"name": "r²SCAN+U (U = 1.4 eV on Ti), from cells of slightly less and more volume with the shape and atoms relaxed, at 0 K", "program": "dft", "known_error": "In our tests of r²SCAN on nine mostly stiff crystals without moments, the gap's dE/d ln V was on average 1.0 eV from the measured one and its dE/dP 7 meV per GPa, though a soft crystal's error per GPa can be many times that, and those tests say nothing of a magnet's slopes."}, "notes": ["The slopes leave out spin–orbit coupling, which can change them.", "The remaining notes are on the crystal's structure and ground state.", "r²SCAN+U can choose the wrong magnetic order, or give one to a crystal that really has none.", "A U can give moments to a compound with one d electron that really has none, as it does the metal SrVO₃, and VO₂, whose ions really pair."], "caution": "Some of these results are doubtful; see the notes after them.", "values": {"gap_slope_with_pressure_meV_per_GPa": null, "gap_slope_with_log_volume_eV": null, "least_direct_gap_slope_with_log_volume_eV": null, "log_moment_slope_with_log_volume": null, "hydrostatic_bulk_modulus_GPa": null}, "structure": {"cell": {"a": 6.649, "b": 6.706, "c": 9.225}, "sites": [["Ti", "2a", 0, 0, 0], ["Ti", "2a", 0, 0, 0.3238], ["Ti", "2b", 0, 0.5, 0.4941], ["Ta", "2a", 0, 0, 0.6552], ["Ta", "2b", 0, 0.5, 0.1708], ["Ta", "2b", 0, 0.5, 0.8311], ["O", "4d", 0.1999, 0, 0.8224], ["O", "4d", 0.2003, 0, 0.5033], ["O", "4d", 0.2051, 0, 0.1549], ["O", "4e", 0, 0.2991, 0.3221], ["O", "4e", 0, 0.2977, 0.6703], ["O", "4e", 0, 0.3103, 0.9923]], "relaxed_in": "r²SCAN+U (U = 1.4 eV on Ti)", "starting_structure": "a guess, made by putting other elements into another crystal's structure, and relaxing or resizing it with learned potentials"}, "ground_state": {"method": "r²SCAN+U", "program": "dft", "energy_above_hull_meV_per_atom": 9, "band_gap_eV": 0.95, "band_gap_with_spin_orbit_eV": 0.92, "magnetic_order": "antiferromagnetic", "kind_of_order_is_decided_in_this_method": false}, "notes_on_the_results": {"notes": ["Under pressure the cell's shape doesn't follow smoothly, so the numbers that follow may be far off, and don't count as results. With 2% less and more volume (steps of 0.02 in ln V), and the shape and atoms relaxed, in the same magnetic order, the pressure changes by +4.70 and −4.29 GPa, which is a bulk modulus of 225 GPa. Each 1% of volume changes a by 0.33%, b by 0.38% and c by 0.29%. The r²SCAN+U gap changes by −64 meV when squeezed and by +65 meV when stretched, so dE/d ln V is 3.22 eV and dE/dP is −14.3 meV per GPa. The least direct gap changes by −59 meV when squeezed and by +58 meV when stretched, so its dE/d ln V is 2.92 eV and its dE/dP is −13.0 meV per GPa. The integral of the spin density's size, which is 0.17 μB per atom, changes by −0.66% when squeezed and by +0.64% when stretched, so d ln m/d ln V is 0.32.", "Its elastic constants didn't settle whether the structure is mechanically stable, and these results are for it with its symmetry kept.", "The remaining notes are on the crystal's structure and ground state.", "The crystal lies 9 meV per atom above another structure of this formula, one from the Materials Project in space group I4_1md.", "The magnetic order is undecided, since the lowest states are too close to rank with confidence.", "The gap depends on the order: in r²SCAN+U and on the same k-points, another state, with a net moment of 1.0 μB per formula unit, has a gap that is 0.29 eV narrower."]}, "run_times": {"this_property": ["r²SCAN+U relaxation in a fixed cell, 11 runs (36 atoms, 105 k-points, spin-polarised): from 5.5 min (6 steps) to 12 min (11 steps) on 16 vCPUs (AMD EPYC), summing to 93 min.", "r²SCAN+U single point with band energies, 3 runs (36 atoms, 105 k-points, spin-polarised): from 2.0 min (bands at 49 k-points) to 4.2 min (bands at 83 k-points) on 16 vCPUs (AMD EPYC), summing to 9.4 min.", "Together these used 27 vCPU-hours."]}}